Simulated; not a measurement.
{"formula": "Ba2TaMoO6", "space_group": "Fm-3m", "property": "Bader charges", "method": {"name": "r²SCAN+U (U = 2.7 eV on Mo), with Bader's analysis of the density", "program": "our DFT code", "known_error": "In our tests on over 100 crystals, our DFT code's and VASP's mean charges of an element differed by 0.01 e in the median, and by about 0.3 e at most, in perchlorates, where our DFT code's match a calculation with all the electrons."}, "notes": ["A Bader charge is not an oxidation state: in a salt it's usually smaller, and in an alloy it also counts how the atoms share the space.", "Our own script averages the atoms' charges, and gives any maximum of the density on a bond between two like atoms of a non-metal or metalloid to those atoms.", "The values leave out spin–orbit coupling.", "The remaining notes are on the crystal's structure and ground state.", "The gap in r²SCAN+U may be too narrow, but a U on Mo or W can also open a gap in a crystal that is really a metal.", "r²SCAN+U can choose the wrong magnetic order, or give one to a crystal that really has none."], "caution": "The crystal's structure or ground state is in some doubt; see the notes after the results.", "structure": {"cell": {"a": 8.233}, "sites": [["Ba", "8c", 0.25, 0.25, 0.25], ["Ta", "4a", 0, 0, 0], ["Mo", "4b", 0.5, 0.5, 0.5], ["O", "24e", 0.242, 0, 0]], "relaxed_in": "r²SCAN+U (U = 2.7 eV on Mo)", "starting_structure": "a calculated one from the Alexandria database"}, "values": {"mean_charges_e": {"Ba": 1.59, "Ta": 2.95, "Mo": 2.0, "O": -1.35}, "mean_basin_volumes_Å3": {"Ba": 21.5, "Ta": 8.9, "Mo": 11.8, "O": 12.6}}, "ground_state": {"method": "r²SCAN+U", "program": "our DFT code", "energy_above_hull_meV_per_atom": 0, "magnetic_order": "antiferromagnetic"}, "notes_on_the_results": {"notes": ["The remaining notes are on the crystal's structure and ground state.", "The lowest calculated mixture of competing phases rests on the fitted energy of Mo, with which that metal's compounds are usually off by 0.1 eV for each of its atoms, and seldom by over 0.3. Alloys and other metal-rich compounds of Mo are left out in r²SCAN+U, and one of them might lower the mixture."]}, "run_times": {"this_property": ["Our DFT code, r²SCAN+U single point with Bader charges (20 atoms, 150 k-points, spin-polarised): 22 s on 16 vCPUs (AMD EPYC)."]}}